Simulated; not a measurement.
{"formula": "KAu3Sn3", "space_group": "Pmmn", "property": "Bader charges", "method": {"name": "r²SCAN, with Bader's analysis of the density", "program": "our DFT code", "known_error": "In our tests on over 100 crystals, our DFT code's and VASP's mean charges of an element differed by 0.01 e in the median, and by about 0.3 e at most, in perchlorates, where our DFT code's match a calculation with all the electrons."}, "notes": ["Sites are numbered by element in the order of the structure's list, and are given only where an element's atoms differ by 0.05 e or more.", "A Bader charge is not an oxidation state: in a salt it's usually smaller, and in an alloy it also counts how the atoms share the space.", "Our own script averages the atoms' charges, and gives any maximum of the density on a bond between two like atoms of a non-metal or metalloid to those atoms.", "Electrons between the atoms, as in an electride, count as an atom's unless the density has a maximum there.", "The values leave out spin–orbit coupling."], "values": {"mean_charges_e": {"K": 0.77, "Au": -0.76, "Sn": 0.51}, "charges_of_unlike_sites_e": {"Au1": -0.98, "Au2": -0.66, "Sn1": 0.71, "Sn2": 0.41}, "mean_basin_volumes_Å3": {"K": 19.6, "Au": 26.4, "Sn": 23.8}}, "structure": {"origin_choice": 2, "cell": {"a": 4.67, "b": 7.756, "c": 9.405}, "sites": [["K", "2a", 0.25, 0.25, 0.2359], ["Au", "2b", 0.25, 0.75, 0.4258], ["Au", "4e", 0.25, 0.0361, 0.9157], ["Sn", "2b", 0.25, 0.75, 0.1112], ["Sn", "4e", 0.25, 0.0464, 0.6213]], "relaxed_in": "r²SCAN", "starting_structure": "a measured one from the Crystallography Open Database"}, "ground_state": {"method": "r²SCAN", "program": "our DFT code", "energy_above_hull_meV_per_atom": 0, "magnetic_order": "none"}, "run_times": {"this_property": ["Our DFT code, r²SCAN single point with Bader charges (14 atoms, 280 k-points): 18 s on 16 vCPUs (AMD EPYC)."]}}